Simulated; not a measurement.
{"formula": "Pb4(BO3)2(SO4)", "space_group": "P2_1/c", "property": "the gap in a hybrid made for molecules, with unscreened exchange at long range", "method": {"name": "a long-range corrected hybrid, starting from the crystal as relaxed in r²SCAN", "program": "dft", "settings": {"hybrid": "LC-wPBE"}, "run_in": "LC-ωPBE", "as_run": ["The DFT code calculated the crystal as relaxed in r²SCAN, with no atom moved, in LC-ωPBE, which has no exact exchange at short range and 100% at long range, on PBE."], "in_general": "CAM-B3LYP (Yanai et al., 2004) and LC-ωPBE (Vydrov and Scuseria, 2006) lack a crystal's screening. Spin–orbit coupling and zero-point motion are left out. Allowing for those, in our tests CAM-B3LYP's gaps were 1 to 3 eV too wide in semiconductors and main-group oxides, and LC-ωPBE's 4 to 5, reaching 5 and 7 with partly filled d shells. CAM-B3LYP was within about 1 eV in alkali halides and alkaline-earth fluorides. The DFT code gives the levels and the moments. Our own scripts find the band edges, taking levels between the k-mesh's points from a like hybrid of shorter range.", "caveats": ["Spin–orbit coupling, which is left out, may narrow this gap. In our tests on 186 insulators with lead, pooled over methods from PBE and r²SCAN to hybrids and G₀W₀, it took 0.3 eV off the gap in the median, and up to 1.4."]}, "notes": ["The DFT code calculated the crystal as relaxed in r²SCAN, with no atom moved, in LC-ωPBE, which has no exact exchange at short range and 100% at long range, on PBE."], "values": {"band_gap_by_LC-ωPBE_in_eV": 9.1}, "structure": {"cell": {"a": 6.983, "b": 15.913, "c": 9.572, "beta": 109.64}, "sites": [["Pb", "4e", 0.0023, 0.1816, 0.4241], ["Pb", "4e", 0.138, 0.062, 0.7944], ["Pb", "4e", 0.35, 0.0682, 0.2014], ["Pb", "4e", 0.4535, 0.6718, 0.9118], ["B", "4e", 0.2044, 0.2447, 0.2267], ["B", "4e", 0.267, 0.5025, 1.0003], ["S", "4e", 0.289, 0.6326, 0.5109], ["O", "4e", 0.0594, 0.2015, 0.7439], ["O", "4e", 0.0925, 0.5961, 0.5051], ["O", "4e", 0.1819, 0.5095, 0.8475], ["O", "4e", 0.2316, 0.0676, 0.5736], ["O", "4e", 0.257, 0.2445, 0.1014], ["O", "4e", 0.2835, 0.1828, 0.3337], ["O", "4e", 0.2983, 0.7236, 0.5514], ["O", "4e", 0.3173, 0.624, 0.3649], ["O", "4e", 0.3904, 0.5667, 0.0764], ["O", "4e", 0.4569, 0.5898, 0.6287]], "relaxed_in": "r²SCAN", "starting_structure": "a measured one from the Crystallography Open Database"}, "notes_on_the_results": {"notes": ["Band gap (LC-ωPBE): 9.10 eV, indirect, from the zone-boundary point k = (0, 0.5, 0.5) to Γ. The least direct gap is 9.33 eV, at Γ. Spin–orbit coupling, which is left out, may narrow this gap. In our tests on 186 insulators with lead, pooled over methods from PBE and r²SCAN to hybrids and G₀W₀, it took 0.3 eV off the gap in the median, and up to 1.4. r²SCAN's own gap is 3.49 eV, and its least direct gap is 3.62 eV. Here k is in the reciprocal axes of the conventional cell."]}, "run_times": {"this_calculation": ["LC-ωPBE single point (68 atoms, 6 k-points): 6.1 min on 32 vCPUs (Intel Xeon).", "The DFT code, double-range-separated hybrid single point with band energies (68 atoms, 6 k-points, bands at 6 k-points): 6.5 min on 32 vCPUs (AMD EPYC).", "Together these used 6.7 vCPU-hours."]}}